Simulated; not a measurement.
{"formula": "Na2NiFeF7", "space_group": "Imma", "property": "effective masses", "method": {"name": "r²SCAN+U without spin–orbit coupling or phonons, as the bare bands' conductivity masses, averaged over each edge's carriers at 300 K", "program": "The DFT code and BoltzTraP2 26.3.1"}, "notes": ["A carrier's mass is the harmonic mean over directions.", "The distance to the next band is the least at one k-point, among the states within 0.1 eV of the edge.", "A density-of-states mass is that of one band with both spins which would hold as many carriers.", "The moments are held in their order, which a real crystal may have lost at 300 K. Another order, even of nearly the same energy, can halve or double a heavy mass.", "Values are capped at 50 mₑ. A heavier mass is only rough, and the interpolation's noise can make it far too light.", "These masses can depend strongly on the U, and with the same U two codes differed by a quarter in one of our tests. Real carriers in such a crystal may hop as small polarons, which are left out.", "Coordinates of k are in the reciprocal axes of the conventional cell.", "The remaining notes are on the crystal's structure and ground state.", "In our tests on five chlorides and bromides, the gap in r²SCAN with a U was up to 1.5 eV too narrow. We have tested no fluoride, whose gap may be several eV too narrow.", "r²SCAN+U can choose the wrong magnetic order, or give one to a crystal that really has none."], "caution": "Some of these results are doubtful; see the notes after them.", "values": {"electron_mass_mₑ": "over 50", "electron_masses_by_direction_mₑ": {"along b": 49, "along a": "over 50", "along c": "over 50"}, "electron_density_of_states_mass_mₑ": 23, "effective_density_of_conduction_states_at_300_K_per_cm3": 2.8e+21, "conduction_bottom_at": "Γ", "distance_to_the_next_conduction_band_of_its_spin_eV": 0.0, "distance_to_the_conduction_bottom_of_the_other_spin_eV": 2.32, "hole_mass_mₑ": 3.7, "hole_masses_by_direction_mₑ": {"along a": 1.3, "along c": "over 50", "along b": "over 50"}, "hole_density_of_states_mass_mₑ": 5.8, "effective_density_of_valence_states_at_300_K_per_cm3": 3.5e+20, "valence_top_at": "Γ", "distance_to_the_next_valence_band_of_its_spin_eV": 0.56, "distance_to_the_valence_top_of_the_other_spin_eV": 0.17}, "structure": {"cell": {"a": 7.198, "b": 10.289, "c": 7.44}, "sites": [["Na", "4a", 0, 0, 0], ["Na", "4c", 0.25, 0.25, 0.25], ["Ni", "4d", 0.25, 0.25, 0.75], ["Fe", "4b", 0, 0, 0.5], ["F", "4e", 0, 0.25, 0.8537], ["F", "8h", 0, 0.0918, 0.2688], ["F", "16j", 0.1998, 0.1161, 0.5638]], "relaxed_in": "r²SCAN+U (U = 2.4 eV on Ni and 2.5 eV on Fe)", "starting_structure": "a calculated one from the Materials Project"}, "ground_state": {"method": "r²SCAN+U", "program": "dft", "energy_above_hull_meV_per_atom": 2, "magnetic_order": "ferrimagnetic"}, "notes_on_the_results": {"notes": ["Electrons, whose edge lies at Γ: 49.0 mₑ along b, 330 along a and over 710 along c, with a harmonic mean of 120. Their density-of-states mass, that of one band with both spins which would hold as many carriers as all their valleys do, is 23.3 mₑ. At the edge's own wavevector, the next band of its spin lies 0.06 eV higher. Among the states within 0.1 eV of the edge, that vertical distance falls to zero. The other spin's edge lies about 2.32 eV higher.", "Holes, whose edge lies at Γ: 1.26 mₑ along a, 70 along c and 100 along b, with a harmonic mean of 3.66. Their density-of-states mass, that of one band with both spins which would hold as many carriers as all their valleys do, is 5.84 mₑ. At the edge's own wavevector, the next band of its spin lies 0.78 eV lower. Among the states within 0.1 eV of the edge, that vertical distance falls to about 0.56 eV. The other spin's edge lies about 0.17 eV lower.", "HSE06 puts the valence top at zone-boundary point k = (0, 0.5, 0.5), so the holes' masses may differ from these."], "on_the_method": {"known_error": "We have no test on magnets or on bands as narrow as its electrons' and holes', whose masses depend strongly on the functional and the U, and whose real carriers often hop as small polarons."}}, "run_times": {"this_property": ["r²SCAN+U single point with band energies, 5 runs (22 atoms, 144 k-points, spin-polarised): from 19 s (bands at 38 k-points) to 65 s (bands at 320 k-points) on 16 vCPUs (AMD EPYC), summing to 4.0 min.", "BoltzTraP2, band interpolation and Boltzmann transport (22 atoms, 11 bands, 495 irreducible k-points): 8 s on 4 vCPUs (AMD EPYC).", "Together these used 64 vCPU-minutes."]}}